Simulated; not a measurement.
{"formula": "Ca2BiO2(AsO4)", "space_group": "Cmc2_1", "property": "point defect", "of": {"defect": "As vacancy"}, "method": {"name": "DD-RSH-CAM supercell at one k-point, with the atoms held where r²SCAN left them after a search in PBEsol, and corrected for its size", "program": "VASP 6.6.1, with our DFT code for the band gap and the permittivities, and pydefect 0.10.1 for the correction", "known_error": "This sort of defect wasn't checked systematically, but donors' levels deeper than 0.1 eV were 0.4 eV from measured ones on average, and anion vacancies' 0.2 eV."}, "notes": ["Charges from +3 to −5 were calculated, in a supercell of 80 atoms whose images lie 10.5 Å apart. There, at one mean-value k-point, away from Γ, VASP relaxed 72 defect structures with PBEsol, and then, with r²SCAN, the best at each charge that the defect held. A relaxation stops, often at its first step in the second functional, once it is predicted to gain under 4 meV more in the first or 8 meV in the second, and that gain is counted. One that runs out of steps may have up to 50 meV left. The size correction (after Kumagai and Oba) uses a static permittivity of 9.8 to 14.9 by axis.", "Only the nearest neighbours are listed, so longer bonds may be left out.", "In our tests on nine oxides of Zn, Cd or main-group metals, DD-RSH-CAM's gap was always wider than the measured one, by 0.7 eV on average. So this gap may be too wide, and levels may lie nearer one edge or both than is given.", "The remaining notes are on the crystal's structure and ground state.", "With spin–orbit coupling a gap in r²SCAN is usually too narrow, so it needn't be nearer the real one than the gap without."], "caution": "Some of these results are doubtful; see the notes after them.", "structure": {"cell": {"a": 8.872, "b": 11.927, "c": 5.553}, "sites": [["Ca", "8b", 0.1973, 0.1061, 0], ["Bi", "4a", 0, 0.4099, 0.0096], ["As", "4a", 0, 0.1821, 0.4561], ["O", "4a", 0, 0.0522, 0.3276], ["O", "4a", 0, 0.1823, 0.7599], ["O", "8b", 0.1523, 0.4977, 0.7498], ["O", "8b", 0.1566, 0.2447, 0.344]], "relaxed_in": "r²SCAN", "starting_structure": "a measured one from the Crystallography Open Database"}, "values": {"host_band_gap_eV": 5.81, "stable_charges": [2, 1, 0, -1, -3, -5], "further_charges_may_be_stable": true, "transition_levels": [{"charges": "+2/+1", "above_valence_band_eV": 1.43, "below_conduction_band_eV": 4.38}, {"charges": "+1/0", "above_valence_band_eV": 2.09, "below_conduction_band_eV": 3.72}, {"charges": "0/-1", "above_valence_band_eV": 3.2, "below_conduction_band_eV": 2.61}, {"charges": "-1/-3", "above_valence_band_eV": 3.2, "below_conduction_band_eV": 2.61}, {"charges": "-3/-5", "above_valence_band_eV": 3.51, "below_conduction_band_eV": 2.3}]}, "ground_state": {"method": "r²SCAN", "program": "our DFT code", "energy_above_hull_meV_per_atom": 0, "magnetic_order": "none"}, "notes_on_the_results": {"notes": ["VASP then ran DD-RSH-CAM on ten of the defect's structures and on the perfect cell, with the atoms held. Those are the states that were stable in r²SCAN or might become so, and the hybrid hasn't tested any other charge. The valence-band top is the perfect cell's highest level, moved by r²SCAN's step from its k-point to the true top, and the gap of 5.8 eV is DD-RSH-CAM's by our DFT code. These values leave out spin–orbit coupling, which narrows the ground state's gap by 0.35 eV. DD-RSH-CAM's share of exact exchange falls from 100% at short range to 28% at long range, which is the inverse of the crystal's electronic permittivity, and is half way between at 0.4 Å.", "As the Fermi level rises through the gap, the defect's charge goes from +2 to +1, then 0, then −1, then −3, then −5. (+2/+1) lies 1.43 eV above the valence-band top and 4.38 eV below the conduction-band bottom. (+1/0) lies 2.09 eV above the valence-band top and 3.72 eV below the conduction-band bottom. (0/−1) lies 3.20 eV above the valence-band top and 2.61 eV below the conduction-band bottom. (−1/−3) lies 3.20 eV above the valence-band top and 2.61 eV below the conduction-band bottom. It takes more than one electron at once, but there the charge −2 lies 0.02 eV higher, so near that a negative U isn't shown. (−3/−5) lies 3.51 eV above the valence-band top and 2.30 eV below the conduction-band bottom. It takes more than one electron at once (negative U), and there the charge −4 lies 0.18 eV higher.", "Counting from the valence-band top, the study from r²SCAN's energies, in HSE06's gap of 4.5 eV, has (+2/+1) at 0.76 eV; (+1/0) at 1.40 eV; (0/−2) at 1.89 eV; (−2/−3) at 2.17 eV; (−3/−5) at 2.58 eV. That puts (+2/+1) 3.77 eV, (+1/0) 3.13 eV, (0/−2) 2.64 eV, (−2/−3) 2.36 eV and (−3/−5) 1.95 eV below HSE06's conduction-band bottom.", "At a charge of −5, one Ca atom nearby moves 2.0 Å towards the site, and then has 5 O at 2.13 to 2.56 Å. At a charge of −3, one O atom nearby moves 1.3 Å away from the site, and then has 1 As at 1.87 Å and 4 Ca at 2.48 to 2.52 Å, while 3 other O atoms move 0.7 to 0.8 Å, and two O have formed a bond of 1.48 Å. At a charge of −1, one O atom nearby moves 1.5 Å, into the empty site, and then has 2 O at 1.46 Å, while one other O atom moves 1.2 Å away from the site. At a charge of 0, with one unpaired electron and 62% of the atoms' spin on one O, one O atom nearby moves 1.4 Å towards the site, and then has 2 O at 1.45 Å, while one other O atom moves 0.8 Å away from the site. At a charge of +1, one O atom nearby moves 1.4 Å towards the site, and then has 2 O at 1.45 Å, while one other O atom moves 1.0 Å away from the site.", "At a charge of −3, DD-RSH-CAM leaves a force of 2.5 eV/Å, net of any in the perfect cell, on an atom, so that state might gain up to some tenths of an eV by relaxing.", "At a charge of −4 at least one starting structure didn't settle, or rearranged the whole cell, and is left out. At a charge of −3 or above, the vacancy's holes can bond the anions around it in many ways. So further starting structures brought those anions together, or moved one towards the empty site. The most promising new structures, if any, were also relaxed in r²SCAN, and count where it finds them clearly lower. A still lower one isn't ruled out. At a charge of −5 the correction for the cell's size is 3.7 eV. It takes the charge as a point, and hasn't been tested here at so high a charge, so what rests on that state is less sure than usual.", "The remaining notes are on the crystal's structure and ground state.", "Without spin–orbit coupling, a wide gap in r²SCAN of an oxide of Bi is typically within about 10% of the measured edge of absorption."]}, "run_times": {"this_property": ["Our DFT code, r²SCAN DFPT permittivity and Born charges with their ground state (20 atoms, 36 k-points, further k-points of its own for the field's response): 17 s on 16 vCPUs (AMD EPYC).", "Our DFT code, RPA@r²SCAN dielectric matrix at one q-point with its ground state (20 atoms, 2 k-points, 1,226 empty bands, 150 eV screening cutoff): 29 s on 16 vCPUs (AMD EPYC).", "Our DFT code, DD-RSH-CAM single point (20 atoms, 36 k-points): 1.8 min on 16 vCPUs (AMD EPYC).", "Our DFT code, DD-RSH-CAM's screened stand-in single point with band energies (20 atoms, 36 k-points, bands at 2 k-points): 2.4 min on 16 vCPUs (AMD EPYC).", "Our DFT code, r²SCAN single point (20 atoms, 36 k-points): 14 s on 4 vCPUs (AMD EPYC).", "Our DFT code, HSE06 single point with band energies (20 atoms, 36 k-points, bands at 2 k-points): 82 s on 16 vCPUs (AMD EPYC).", "Our DFT code, r²SCAN single point with band energies (20 atoms, 64 k-points, bands at 4 k-points): 23 s on 4 vCPUs (AMD EPYC).", "Our DFT code, r²SCAN DFPT Γ-point phonons, permittivity and Born charges with their ground state (20 atoms, 36 k-points, further k-points of its own for the field's response): 98 s on 4 vCPUs (AMD EPYC 9R45).", "pydefect, finite-size charge corrections, 102 runs: 2 to 6 s each on 4 vCPUs, summing to 4.8 min.", "Its runs, timed or not, include those on the perfect crystal, and the semilocal search for the defect's structures."]}}